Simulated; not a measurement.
{"formula": "YIrSn2", "space_group": "Cmcm", "property": "Mössbauer parameters", "of": {"nucleus": "193Ir"}, "method": {"name": "r²SCAN", "program": "dft", "known_error": "These runs use's own PAW data, which differ from the ground state's."}, "notes": ["Spin–orbit coupling is left out, which can move the gradients at and beside Ir and Sn. In our tests it moved some heavy elements' by next to nothing, and Bi's in Bi₂Se₃ by over half."], "values": {"sites": {"Ir": {"isomer_shift_mm_per_s": -0.37, "quadrupole_splitting_mm_per_s": 1.99, "Vzz_1e21_V_per_m2": 12.2, "asymmetry": 0.58, "Vzz_axis": "along c"}}}, "structure": {"cell": {"a": 4.384, "b": 10.763, "c": 7.409}, "sites": [["Y", "4c", 0, 0.0736, 0.25], ["Ir", "4c", 0, 0.7973, 0.25], ["Sn", "8f", 0, 0.3596, 0.0434]], "relaxed_in": "r²SCAN", "starting_structure": "a calculated one from the Alexandria database"}, "ground_state": {"method": "r²SCAN", "program": "dft", "energy_above_hull_meV_per_atom": 33, "magnetic_order": "none"}, "notes_on_the_results": {"notes": ["The parameters are for atoms at rest. Velocities are for the γ ray of 73 keV. The splitting has the sign of eQVzz, for the ground level's tabulated quadrupole moment Q of +751 mb (Stone, IAEA, INDC(NDS)-0833, 2021).", "By Löwdin's projections in the DFT code, Ir's d orbitals hold 8.21 electrons, and dxy + dx²−y² − (dxz + dyz)/2 − dz² is +0.12, with z along the axis of Vzz. These counts move charge from anions to cations, so they compare only between sites with like neighbours, and to about 0.03 electron. A positive imbalance makes Vzz more positive, but uneven p orbitals, which aren't counted, often outweigh it.", "The isomer shift is against Ir metal, from the density at the nucleus by a straight line that is fitted to the measured shifts of 7 sites. So few sites make the known error itself unsure, and five of them are complex ions, which we calculated in salts of our own choice."]}, "run_times": {"this_property": ["r²SCAN single point with electric field gradients (8 atoms, 2,240 k-points): 91 s on 4 vCPUs (Intel Xeon).", "r²SCAN single point with electric field gradients on a coarser k-mesh as a check (8 atoms, 1,080 k-points): 41 s on 4 vCPUs (AMD EPYC).", "r²SCAN single point (8 atoms, 540 k-points): 50 s on 4 vCPUs (Intel Xeon).", "Together these used 12 vCPU-minutes."]}}